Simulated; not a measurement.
{"formula": "WB", "space_group": "I4_1/amd", "property": "relaxed structure and ground state", "method": {"name": "r²SCAN", "program": "VASP 6.6.1", "in_general": "The crystal is relaxed with density functional theory in VASP, a plane-wave PAW code, using r²SCAN, a meta-GGA functional, with spin. DFT starts from a learned potential's guess (PET-MAD or PET-OMat) where that lies near the starting structure, and from the starting structure too where the guess goes far. A few collinear magnetic orders are tried wherever a moment survives, and the relaxation keeps the starting symmetry unless such an order lowers it. All this is at 0 K, for perfectly ordered crystals, without zero-point energy, spin–orbit coupling, a Hubbard U or long-range dispersion forces. VASP gives the energies, forces and stresses, and our own optimiser moves the atoms and the cell, with the stress corrected for the finite cutoff."}, "structure": {"origin_choice": 2, "cell": {"a": 3.129, "c": 16.878}, "sites": [["W", "8e", 0, 0.25, 0.072], ["B", "8e", 0, 0.25, 0.2187]], "relaxed_in": "r²SCAN", "starting_structure": "a measured one from the Crystallography Open Database", "before_relaxation": {"space_group": "I4_1/amd", "origin_choice": 2, "cell": {"a": 3.115, "c": 16.93}, "sites": [["W", "8e", 0, 0.25, 0.072], ["B", "8e", 0, 0.25, 0.227]]}}, "values": {"volume_Å3_per_atom": 10.33, "density_g_per_cm3": 15.65, "formation_energy_eV_per_atom": -0.378, "cohesive_energy_eV_per_atom": 7.45, "band_gap_eV": 0.0, "magnetic_order": "none"}, "measured": ["Measured at an unlisted temperature: a = 3.115 Å and c = 16.930 Å (Wyckoff, Crystal Structures, volume 1, 1963; COD 9008954). The relaxed volume is 0.6% larger. In the measured cell, the relaxed fractional coordinates put every atom within 0.15 Å of its measured place. One B atom's 2 nearest B in the measured crystal lie at a mean of 1.74 Å, and in the relaxed one the same atoms lie at a mean of 1.89 Å. Either the calculation or the measurement may be at fault, since published coordinates are often much less sure than the cell."], "notes_on_the_results": {"notes": ["Relaxed WB: space group I4_1/amd, 8 atoms in the primitive cell, 10.33 Å³ per atom, 15.65 g/cm³", "Neighbours: W has 7 B (4 at 2.32, 2 at 2.34 and 1 at 2.48 Å) and 10 W (4 at 2.84, 2 at 2.89 and 4 at 3.13 Å). B has 2 B at 1.89 Å (112° apart) and 7 W (4 at 2.32, 2 at 2.34 and 1 at 2.48 Å).", "Formation energy: −0.378 eV per atom, from bcc W (space group Im-3m) and α-rhombohedral B (space group R-3m).", "Magnetism: no moments. No lower state came from starting with parallel spins.", "Band gap (r²SCAN): none, so it is a metal. The density of states at the Fermi level, averaged over about 0.1 eV, is 0.28 per eV per atom."]}, "run_times": {"this_calculation": ["VASP, r²SCAN single point, 4 runs (8 atoms): from 43 s (64 k-points, spin-polarised, light settings) to 1.7 min (288 k-points, spin-polarised, light settings) on 4 vCPUs (AMD EPYC), summing to 4.8 min.", "The learned potential PET-OMat, finite-difference Hessian to precondition DFT's relaxation, 2 runs (8 atoms): 8 to 9 s each on 4 vCPUs.", "VASP, r²SCAN relaxation (8 atoms, 256 k-points, 3 steps): 2.8 min on 4 vCPUs (AMD EPYC).", "VASP, r²SCAN relaxation (8 atoms, 675 k-points, 2 steps): 68 s on 16 vCPUs (AMD EPYC).", "VASP, r²SCAN single point with band energies (8 atoms, 675 k-points, bands at 157 k-points): 92 s on 16 vCPUs (AMD EPYC).", "Together these used 74 vCPU-minutes."]}}